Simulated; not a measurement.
{"formula": "Y2Ni3PtGa4", "space_group": "P-4m2", "property": "relaxed structure and formation energy", "method": {"name": "r²SCAN", "program": "dft", "known_error": "On alloys and other crystals with few anions or none in our tests, it missed measured formation enthalpies by 0.05 eV per atom and volumes by 1.5% on average. Its competing phases and elements may have used any of our builds. Put on one zero, their energies agreed within 0.13 meV per atom in nine of ten, but about one magnetic run in fifty ended in another state."}, "notes": ["A learned potential took the relaxation's first steps, and DFT finished it. No distortion of lower symmetry was looked for, except any that an order of spins or orbitals brings, so the crystal may be unstable against one.", "The values with spin–orbit coupling rest on a further run, with no atom moved. All the others leave it out.", "The hull is built from a list of measured and predicted phases of these elements, in the same method. Most of those were relaxed by a learned potential and then loosely by DFT, which in a few left the potential's cell as it was.", "In our tests the cohesive energies of 22 transition metals missed by 0.4 eV per atom on average, and a compound carries its elements' errors in proportion.", "The states at the Fermi level are averaged over about 0.1 eV.", "A label such as Ni1 counts that element's sites, in the structure's order.", "The formation energy is relative to hcp Y (ferromagnetic in r²SCAN, unlike the real metal; the moments lower that metal by about 40 meV per Y atom), ferromagnetic fcc Ni, fcc Pt and α-Ga.", "Our list of phases has no other structure of this formula, so none was compared."], "values": {"formation_energy_eV_per_atom": -0.719, "energy_above_hull_meV_per_atom": 35, "cohesive_energy_eV_per_atom": 4.64, "band_gap_eV": 0.0, "states_at_fermi_level_per_eV_per_atom": 0.58, "unenhanced_sommerfeld_coefficient_mJ_per_K2_per_mol_of_atoms": 1.38, "density_g_per_cm3": 8.36, "volume_Å3_per_atom": 16.44, "magnetic_order": "none", "formation_energy_with_spin_orbit_eV_per_atom": -0.715, "band_gap_with_spin_orbit_eV": 0.0, "states_at_fermi_level_with_spin_orbit_per_eV_per_atom": 0.58, "dimensions_of_bonding": 3, "is_polar": false, "nearest_neighbours_Å": {"Ni–Ga": 2.33, "Pt–Ga": 2.47, "Y–Ni": 3.04}, "neighbours": {"Y": "6 Ni (4 at 3.04 and 2 at 3.35 Å), 8 Ga (4 at 3.09 and 4 at 3.16 Å) and 2 Pt at 3.35 Å", "Ni1": "4 Ga at 2.47 Å, 4 Pt at 2.83 Å and 4 Y at 3.35 Å [distorted cuboctahedron]", "Ni2": "5 Ga (1 at 2.33 and 4 at 2.41 Å) and 4 Y at 3.04 Å", "Pt": "4 Ga at 2.47 Å, 4 Ni at 2.83 Å and 4 Y at 3.35 Å [distorted cuboctahedron]", "Ga1 and Ga2": "4 Ni at 2.41 Å, 4 Ga at 2.83 Å and 4 Y at 3.16 Å [distorted cuboctahedron]", "Ga3": "3 Ni (1 at 2.33 and 2 at 2.47 Å), 2 Pt at 2.47 Å and 4 Y at 3.09 Å"}, "shortest_distances_of_other_pairs_Å": {"Ni–Ni": 3.91}, "lowest_mixture_of_other_formulas": [{"formula": "YNi3Ga2", "space_group": "P-62m", "share_of_atoms": 0.3, "formation_energy_eV_per_atom": -0.566, "structure_is_by_analogy": true}, {"formula": "YPtGa", "space_group": "Pnma", "share_of_atoms": 0.3, "formation_energy_eV_per_atom": -1.203, "structure_is_from": "the Materials Project"}, {"formula": "Y2Ni3Ga5", "space_group": "Ibam", "share_of_atoms": 0.25, "formation_energy_eV_per_atom": -0.649, "structure_is_from": "Alexandria"}, {"formula": "NiGa", "space_group": "P6/mmm", "share_of_atoms": 0.15, "formation_energy_eV_per_atom": -0.402, "structure_is_by_analogy": true}], "energy_above_that_mixture_meV_per_atom": 35}, "structure": {"cell": {"a": 4.003, "c": 10.255}, "sites": [["Y", "2g", 0, 0.5, 0.2615], ["Ni", "1a", 0, 0, 0], ["Ni", "2g", 0, 0.5, 0.6312], ["Pt", "1b", 0.5, 0.5, 0], ["Ga", "1c", 0.5, 0.5, 0.5], ["Ga", "1d", 0, 0, 0.5], ["Ga", "2g", 0, 0.5, 0.8585]], "relaxed_in": "r²SCAN", "before_relaxation": {"source": "a calculated one from the Alexandria database", "space_group": "P-4m2", "cell": {"a": 4.002, "c": 10.552}, "sites": [["Y", "2g", 0, 0.5, 0.2612], ["Ni", "1a", 0, 0, 0], ["Ni", "2g", 0, 0.5, 0.634], ["Pt", "1b", 0.5, 0.5, 0], ["Ga", "1c", 0.5, 0.5, 0.5], ["Ga", "1d", 0, 0, 0.5], ["Ga", "2g", 0, 0.5, 0.8586]]}}, "notes_on_the_results": {"notes": ["The YNi₃Ga₂ in the mixture lies 14 meV per atom below a measured form, which is in space group P6/mmm (COD 1523637).", "The NiGa in the mixture lies 41 meV per atom below a measured form, which is in space group Pm-3m (COD 1523760).", "No lower state came from starting with parallel or opposed spins."]}, "run_times": {"relaxation_and_ground_state": ["The learned potential PET-OMat, first guess at the structure, which DFT may not use (10 atoms): 6 s on 4 vCPUs (AMD EPYC).", "r²SCAN single point, 10 runs: from 12 s (10 atoms, 196 k-points, light settings) to 66 s (20 atoms, 98 k-points, spin-polarised, light settings) on 4 vCPUs (AMD EPYC), summing to 4.6 min.", "r²SCAN single point (20 atoms, 128 k-points, spin-polarised, light settings): 32 s on 16 vCPUs (AMD EPYC).", "r²SCAN relaxation (10 atoms, 256 k-points, 5 steps): 12 s on 16 vCPUs (AMD EPYC).", "r²SCAN single point with band energies (10 atoms, 256 k-points, bands at 148 k-points): 14 s on 16 vCPUs (AMD EPYC).", "r²SCAN single point with density of states (10 atoms, 147 k-points, 1,176-point k-mesh for the density of states): 27 s on 4 vCPUs (AMD EPYC).", "r²SCAN+SOC single point with density of states (10 atoms, 147 k-points, 1,176-point k-mesh for the density of states): 37 s on 16 vCPUs (AMD EPYC).", "Together these used 46 vCPU-minutes."]}}